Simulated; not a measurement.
{"material": "amorphous SiO₂/largely crystalline HfO₂ with an oxide layer of 50% Dy and 50% P", "family": "dipole layers between amorphous silica and largely crystalline hafnia", "design": {"dopant": "Dy", "codopant": "P", "share": 50}, "added_cations_1e14_per_cm2": {"Dy": 3.63, "P": 3.63}, "method": "Learned potentials made this structure. NEP89 quenched the two films, and PET-MAD relaxed them, and then, with every mass set to 25 u, melted the middle of the stack at 5000 K, held it at 3200 K for 4.5 ps, cooled it to 1400 K in 9 ps and then to 100 K, and relaxed it. r²SCAN in our DFT code at 500 eV (PAW, Γ point, dipole correction) then relaxed it for up to 12 steps, towards 0.12 eV/Å. Atoms tagged 0 stayed where the potentials put them, and those tagged 2 moved as one body. The undoped stacks' and crystalline oxides' values were calculated beforehand in our DFT code, with the same PAW files. A threshold shift is the vacuum step of a blank, which is the same stack with a layer of HfO₂, less this stack's. The learned potential is poor for open 4f shells, so it melted Y in place of Dy, and only the DFT relaxation tells the two apart. There Dy is trivalent, with its 4f electrons held in the core, so their levels are left out of the gap. In trials with P alone, no chain of bonds joined the silica to the hafnia in 3 of 16 cells. The shift of such a cell is that of two separate faces with the oxide between them, and not of a bonded gate stack.", "check_against_measurements": "This method missed its check: for six elements, differences between mean shifts were 0.32 V off, where 0.25 was allowed and predicting no change gives 0.44. That supports a large change's direction, and not its size. The other quantities are unchecked. Measured with Dy alone, in other stacks: about −0.25 V from a 1 nm cap, of which an unknown share reached the interface (Van Elshocht et al., Journal of Vacuum Science and Technology B 27, 209, 2009). No measured shift was compared for P.", "limits": "There is no silicon channel, gate metal or fixed charge, and the layer was put at the interface by hand. The potentials have no explicit long-range electrostatics. PET-MAD's energies favour large dipoles more than r²SCAN's do, so it probably exaggerates differences between layers. The slab's free faces can set its gap. The melt's height is fixed by an assumed volume for each oxide, which the added thickness mostly repeats.", "note": "This is one small glass. Its step scatters from glass to glass by 0.6 to 1.2 V, depending on the layer, so only the mean of many is a prediction. A state's shares are as our DFT code divides it among the atoms, and another division would give other shares.", "caution": "Some of these results are doubtful; see the notes after them.", "zero_of_the_shifts": "The blank only adds HfO₂ to HfO₂, which should shift nothing, yet its vacuum step lies 0.26 ± 0.05 V from that of the stack with no layer, for an unknown cause. So the zero of these shifts is unsure by about that much, and those from the blank were mostly more negative than the measured ones. This layer's mean shift is negative from the blank and positive from the stack with no layer, so the calculation doesn't show which way it moves a threshold.", "threshold_shift_of_all_cells_V": {"mean": -0.204, "standard_error": 0.08, "cells": 128, "mean_from_the_stack_with_no_layer": 0.061}, "r2SCAN": {"vacuum_step_hafnia_less_silica_eV": 0.682, "slab_gap_eV": 4.16, "highest_filled_state_shares": {"Si": 0.0, "O": 0.94, "Hf": 0.05, "Dy": 0.0, "P": 0.0}, "lowest_empty_state_shares": {"Si": 0.13, "O": 0.63, "Hf": 0.08, "Dy": 0.14, "P": 0.02}, "threshold_shift_V": -1.078, "largest_force_left_eV_per_angstrom": 0.048, "dopants": {"Dy": {"effective_coordination_number": 5.0, "oxygen_bond_angstrom": 2.248, "share_of_its_oxygens_on_Si": 0.44, "share_of_its_oxygens_on_Hf": 0.39}, "P": {"effective_coordination_number": 3.94, "oxygen_bond_angstrom": 1.539, "share_of_its_oxygens_on_Si": 0.25, "share_of_its_oxygens_on_Hf": 0.56}}, "Si_O_Si_bridges": 42, "oxygens_on_one_Si": 12, "O_O_bonds": 0}, "structure_from_the_learned_potentials": {"cell_angstrom": [10.5, 10.5, 31.0], "elements": "Si O O Si Si Si Si O O Si Si O Si O O O O O O Si O O Si O O O O Si O Si O Si O O O O O O Si O O O Si O Si O Si Si O Si O Si Si O O Si O O O O O O O Si O Si O O O O O O O O O O Hf O O O O O O Hf Hf O Hf Hf Hf Hf O Hf O O Hf Hf Hf O O O O O O Hf Hf O O O O O O O Hf O O Hf O O O O O Hf O Hf O O O O O O O Hf O Hf O Hf Hf O O O Hf O Hf Hf Dy O O O O O O P O O P Dy O Dy O P P O O Dy O O O O", "tags": "111001111100101010001101100110101000101010111000011100101001101101110101111211211211111112111211211121221121112122111221211122121221121121112211111111111111111111111111", "positions_angstrom": [[8.591, 1.019, 13.186], [4.723, 5.722, 13.235], [6.146, 8.693, 11.651], [3.596, 3.694, 6.703], [5.059, 10.08, 8.522], [9.741, 3.281, 11.602], [6.377, 5.729, 13.512], [8.636, 10.468, 11.993], [9.432, 0.794, 14.47], [2.876, 9.324, 10.624], [6.963, 6.134, 8.29], [6.933, 4.547, 8.58], [9.519, 9.422, 11.153], [4.485, 0.013, 5.312], [7.043, 6.228, 12.095], [4.47, 0.942, 7.826], [2.081, 0.244, 10.589], [0.477, 1.61, 7.97], [4.698, 9.013, 7.375], [1.615, 8.083, 7.161], [4.228, 4.825, 15.687], [0.23, 6.109, 9.336], [4.222, 6.594, 6.655], [1.44, 6.236, 11.685], [8.869, 3.894, 10.375], [10.227, 4.294, 7.312], [6.672, 10.283, 8.689], [4.971, 9.552, 12.351], [1.979, 1.474, 12.894], [5.058, 1.201, 6.309], [10.417, 4.363, 12.623], [3.952, 9.093, 5.911], [9.97, 10.187, 9.804], [4.401, 7.62, 5.375], [2.312, 8.982, 5.952], [0.42, 6.954, 7.089], [9.05, 8.416, 14.136], [8.428, 6.353, 7.587], [2.993, 3.939, 9.525], [5.656, 6.439, 7.398], [0.191, 8.888, 12.276], [4.059, 3.789, 8.25], [1.912, 1.707, 11.327], [3.086, 2.804, 10.746], [7.522, 3.392, 9.537], [4.502, 2.638, 5.858], [7.608, 0.792, 7.79], [0.862, 3.185, 7.787], [8.03, 2.126, 8.662], [7.127, 7.51, 11.105], [0.257, 6.752, 13.818], [1.644, 6.462, 10.112], [9.959, 5.845, 7.828], [2.048, 3.235, 6.686], [8.633, 8.098, 10.939], [10.395, 0.1, 8.223], [6.751, 7.029, 9.617], [1.39, 3.783, 9.213], [3.802, 5.15, 6.054], [4.273, 9.615, 9.831], [2.05, 8.058, 10.028], [8.996, 0.065, 7.361], [0.386, 2.263, 11.07], [3.814, 4.709, 14.143], [0.916, 9.347, 7.962], [0.968, 5.525, 13.007], [6.325, 2.976, 10.484], [4.827, 0.638, 12.235], [6.688, 1.162, 6.474], [2.989, 5.527, 9.884], [2.917, 7.122, 7.57], [6.897, 6.689, 14.679], [4.6, 3.03, 21.162], [1.568, 3.421, 21.034], [3.282, 7.955, 16.956], [6.706, 0.273, 25.688], [0.479, 7.181, 19.396], [9.764, 2.347, 20.457], [8.636, 6.049, 24.048], [8.53, 6.877, 21.704], [4.786, 8.626, 19.729], [9.9, 4.009, 23.306], [3.871, 5.448, 20.969], [7.647, 2.278, 18.961], [0.058, 0.297, 19.849], [6.573, 7.772, 17.205], [1.368, 8.827, 16.798], [5.228, 4.373, 19.718], [0.192, 2.373, 22.36], [5.234, 5.849, 24.557], [9.102, 7.064, 18.938], [5.498, 2.353, 22.821], [6.598, 1.023, 20.008], [3.547, 9.44, 24.516], [8.164, 5.788, 20.082], [10.286, 6.004, 22.666], [7.573, 7.627, 23.342], [7.166, 3.928, 20.321], [9.222, 0.956, 18.45], [0.95, 9.201, 18.79], [6.619, 4.85, 25.531], [2.524, 2.705, 16.371], [0.339, 7.55, 23.812], [5.466, 9.892, 24.497], [4.97, 7.122, 21.312], [6.402, 8.527, 21.832], [7.38, 2.716, 23.598], [6.04, 6.167, 22.752], [3.492, 7.948, 22.22], [0.523, 7.719, 21.312], [1.958, 2.512, 23.432], [1.577, 5.429, 19.066], [2.711, 0.584, 23.26], [6.032, 7.92, 24.668], [5.924, 3.328, 18.141], [4.877, 7.471, 18.066], [1.04, 8.935, 14.67], [6.352, 0.305, 22.88], [4.592, 4.136, 23.534], [2.441, 0.296, 16.77], [3.48, 6.58, 25.06], [2.933, 4.215, 22.301], [9.569, 9.128, 16.662], [8.994, 0.538, 16.454], [8.515, 9.306, 23.959], [9.859, 0.841, 23.403], [10.07, 5.181, 20.647], [8.871, 2.436, 25.637], [8.88, 4.224, 18.386], [1.807, 5.675, 23.025], [4.427, 1.326, 24.084], [0.462, 3.799, 19.418], [1.466, 1.949, 18.584], [8.148, 0.965, 24.518], [0.89, 7.026, 17.211], [10.225, 9.327, 22.666], [8.273, 4.092, 24.733], [9.324, 9.829, 20.917], [3.977, 0.407, 21.706], [7.353, 1.619, 16.993], [2.43, 7.708, 23.815], [1.425, 9.639, 23.564], [5.602, 10.148, 20.955], [8.081, 7.709, 15.964], [3.09, 1.333, 14.588], [1.15, 0.622, 21.53], [6.968, 0.976, 13.706], [0.324, 4.255, 17.001], [7.224, 9.86, 15.6], [4.048, 3.141, 13.746], [5.364, 9.435, 14.009], [1.685, 1.634, 17.088], [3.483, 8.922, 12.103], [6.168, 6.281, 19.738], [6.188, 0.028, 14.737], [5.738, 2.594, 12.379], [8.523, 3.637, 15.96], [2.416, 5.442, 16.976], [6.625, 4.146, 13.845], [10.497, 8.305, 13.738], [9.317, 4.54, 16.864], [0.346, 1.437, 16.389], [2.192, 5.046, 13.977], [6.237, 3.264, 15.998], [4.227, 5.587, 18.256], [8.997, 5.984, 16.485], [8.619, 2.48, 12.501], [5.233, 1.037, 15.369]]}, "structure_after_r2SCAN": {"cell_angstrom": [10.5, 10.5, 31.0], "elements": "Si O O Si Si Si Si O O Si Si O Si O O O O O O Si O O Si O O O O Si O Si O Si O O O O O O Si O O O Si O Si O Si Si O Si O Si Si O O Si O O O O O O O Si O Si O O O O O O O O O O Hf O O O O O O Hf Hf O Hf Hf Hf Hf O Hf O O Hf Hf Hf O O O O O O Hf Hf O O O O O O O Hf O O Hf O O O O O Hf O Hf O O O O O O O Hf O Hf O Hf Hf O O O Hf O Hf Hf Dy O O O O O O P O O P Dy O Dy O P P O O Dy O O O O", "tags": "111001111100101010001101100110101000101010111000011100101001101101110101111211211211111112111211211121221121112122111221211122121221121121112211111111111111111111111111", "positions_angstrom": [[8.416, 1.24, 13.157], [4.53, 6.03, 13.257], [6.029, 8.698, 11.63], [3.596, 3.694, 6.703], [5.059, 10.08, 8.522], [9.799, 3.395, 11.608], [6.189, 5.88, 13.494], [8.457, 10.707, 11.923], [9.184, 0.928, 14.475], [2.823, 9.387, 10.566], [6.963, 6.134, 8.29], [6.933, 4.547, 8.58], [9.361, 9.608, 11.169], [4.485, 0.013, 5.312], [6.952, 6.303, 12.1], [4.47, 0.942, 7.826], [2.067, 0.332, 10.444], [0.477, 1.61, 7.97], [4.698, 9.013, 7.375], [1.615, 8.083, 7.161], [4.031, 5.066, 15.722], [0.227, 6.123, 9.344], [4.222, 6.594, 6.655], [1.457, 6.444, 11.719], [8.978, 3.909, 10.295], [10.227, 4.294, 7.312], [6.672, 10.283, 8.689], [4.909, 9.695, 12.218], [2.229, 1.351, 12.84], [5.058, 1.201, 6.309], [10.471, 4.53, 12.562], [3.952, 9.093, 5.911], [9.93, 10.26, 9.801], [4.401, 7.62, 5.375], [2.312, 8.982, 5.952], [0.42, 6.954, 7.089], [8.763, 8.667, 14.105], [8.428, 6.353, 7.587], [2.984, 3.984, 9.518], [5.656, 6.439, 7.398], [0.006, 9.15, 12.321], [4.059, 3.789, 8.25], [1.971, 1.718, 11.321], [3.148, 2.868, 10.757], [7.568, 3.412, 9.562], [4.502, 2.638, 5.858], [7.608, 0.792, 7.79], [0.862, 3.185, 7.787], [8.03, 2.126, 8.662], [7.055, 7.569, 11.1], [-0.116, 6.956, 13.661], [1.621, 6.531, 10.13], [9.959, 5.845, 7.828], [2.048, 3.235, 6.686], [8.524, 8.25, 10.96], [10.395, 0.1, 8.223], [6.754, 7.044, 9.603], [1.39, 3.783, 9.213], [3.802, 5.15, 6.054], [4.227, 9.574, 9.768], [2.011, 8.117, 9.963], [8.996, 0.065, 7.361], [0.472, 2.342, 11.189], [3.588, 5.066, 14.182], [0.916, 9.347, 7.962], [0.831, 5.808, 13.02], [6.441, 3.092, 10.619], [4.954, 0.72, 11.803], [6.688, 1.162, 6.474], [2.95, 5.558, 9.908], [2.917, 7.122, 7.57], [6.715, 6.813, 14.686], [4.214, 3.326, 21.181], [1.134, 3.735, 21.086], [3.005, 8.39, 17.006], [6.267, 0.583, 25.723], [0.136, 7.488, 19.461], [9.318, 2.66, 20.464], [8.197, 6.36, 24.083], [8.127, 7.224, 21.744], [4.419, 8.941, 19.755], [9.461, 4.319, 23.342], [3.481, 5.74, 21.007], [7.299, 2.583, 19.018], [-0.328, 0.581, 19.891], [6.242, 8.076, 17.165], [1.072, 9.113, 16.855], [4.87, 4.669, 19.749], [-0.247, 2.684, 22.402], [4.794, 6.16, 24.592], [8.76, 7.418, 19.0], [5.06, 2.677, 22.873], [6.22, 1.323, 20.012], [3.107, 9.751, 24.551], [7.776, 6.155, 20.11], [9.845, 6.308, 22.725], [7.133, 7.938, 23.377], [6.801, 4.257, 20.356], [8.832, 1.193, 18.482], [0.597, 9.505, 18.834], [6.179, 5.161, 25.566], [2.112, 3.15, 16.501], [-0.101, 7.861, 23.847], [5.027, 10.202, 24.532], [4.552, 7.435, 21.34], [5.97, 8.847, 21.882], [6.941, 3.026, 23.633], [5.61, 6.477, 22.783], [3.077, 8.227, 22.268], [0.147, 8.03, 21.357], [1.519, 2.823, 23.468], [1.218, 5.711, 19.116], [2.271, 0.895, 23.295], [5.592, 8.23, 24.703], [5.578, 3.644, 18.173], [4.567, 7.797, 18.097], [0.759, 9.046, 14.72], [5.912, 0.615, 22.915], [4.153, 4.447, 23.569], [1.93, 0.729, 16.746], [3.04, 6.891, 25.095], [2.503, 4.543, 22.336], [9.249, 9.433, 16.662], [8.655, 0.84, 16.48], [8.076, 9.617, 23.994], [9.42, 1.151, 23.438], [9.662, 5.511, 20.694], [8.432, 2.747, 25.672], [8.493, 4.591, 18.398], [1.368, 5.986, 23.06], [3.987, 1.637, 24.119], [0.054, 4.135, 19.481], [1.025, 2.283, 18.642], [7.709, 1.276, 24.553], [0.634, 7.321, 17.266], [9.784, 9.632, 22.721], [7.833, 4.402, 24.768], [8.925, 10.133, 20.951], [3.56, 0.702, 21.745], [7.051, 1.98, 16.975], [1.99, 8.019, 23.85], [0.986, 9.95, 23.599], [5.198, 10.472, 20.994], [7.767, 8.026, 15.949], [2.783, 1.785, 14.773], [0.739, 0.964, 21.564], [6.769, 1.299, 13.62], [-0.032, 4.614, 17.048], [6.902, 10.214, 15.581], [3.597, 3.516, 13.676], [5.196, 9.753, 13.887], [1.206, 2.066, 17.134], [3.401, 9.077, 12.056], [5.784, 6.608, 19.762], [5.953, 0.375, 14.62], [5.265, 2.77, 12.259], [8.173, 4.117, 15.943], [2.089, 5.686, 17.02], [6.283, 4.27, 13.771], [10.216, 8.516, 13.747], [8.981, 4.939, 16.908], [-0.127, 1.988, 16.421], [1.981, 5.527, 14.147], [5.992, 3.641, 16.018], [3.863, 5.927, 18.28], [8.745, 6.405, 16.571], [8.694, 2.693, 12.554], [4.945, 1.395, 15.176]]}, "notes_on_the_results": {"known_limit": "Where our DFT code holds a lanthanide's 4f shell in the core, it uses pslibrary's PAW files with an added f projector. That projector was set by agreement with VASP, so a repeat in VASP isn't wholly independent. "}, "run_times": ["melt and quench of 2 cells with the learned potential PET-MAD, 64 runs (168 atoms): 2,572 to 6,268 s each on 4 vCPUs (AMD EPYC, Intel Xeon).", "r²SCAN relaxation in our DFT code, 128 runs (168 atoms): 143 to 1,090 s each on 16 vCPUs (AMD EPYC, Intel Xeon).", "HSE06 single point in our DFT code, 4 runs (168 atoms): 658 to 1,428 s each on 16 vCPUs (AMD EPYC, Intel Xeon)."]}